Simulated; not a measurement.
{"formula": "Pt2AuGa4", "space_group": "C2/m", "property": "Bader charges", "method": {"name": "r²SCAN, with Bader's analysis of the density", "program": "our DFT code", "known_error": "In our tests on over 100 crystals, our DFT code's and VASP's mean charges of an element differed by 0.01 e in the median, and by about 0.3 e at most, in perchlorates, where our DFT code's match a calculation with all the electrons."}, "notes": ["A Bader charge is not an oxidation state: in a salt it's usually smaller, and in an alloy it also counts how the atoms share the space.", "Our own script averages the atoms' charges, and gives any maximum of the density on a bond between two like atoms of a non-metal or metalloid to those atoms.", "Electrons between the atoms, as in an electride, count as an atom's unless the density has a maximum there.", "The values leave out spin–orbit coupling."], "structure": {"cell": {"a": 6.836, "b": 3.919, "c": 9.496, "beta": 103.92}, "sites": [["Pt", "4i", 0.0991, 0, 0.2985], ["Au", "2a", 0, 0, 0], ["Ga", "4i", 0.1931, 0, 0.5816], ["Ga", "4i", 0.385, 0, 0.1605]], "relaxed_in": "r²SCAN", "starting_structure": "a calculated one from the Alexandria database"}, "values": {"mean_charges_e": {"Pt": -1.12, "Au": -0.61, "Ga": 0.71}, "mean_basin_volumes_Å3": {"Pt": 22.6, "Au": 23.0, "Ga": 13.8}}, "ground_state": {"method": "r²SCAN", "program": "our DFT code", "energy_above_hull_meV_per_atom": 17, "magnetic_order": "none"}, "notes_on_the_results": {"notes": ["The remaining notes are on the crystal's structure and ground state.", "The crystal's structure is within 0.1 Å of space group R-3m."]}, "run_times": {"this_property": ["Our DFT code, r²SCAN single point with Bader charges (7 atoms, 784 k-points): 12 s on 16 vCPUs (AMD EPYC)."]}}